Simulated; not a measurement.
{"formula": "Rb3Na2US6", "space_group": "C2/m", "property": "electric field gradients and quadrupole couplings", "method": {"name": "r²SCAN+rVV10", "program": "dft", "known_error": "In our tests on 74 crystals, none a known magnet or with a U, 83 quadrupole couplings lay typically 10% from the measured ones, but small ones can be far off, and in four salts with nearly degenerate d orbitals Fe's Mössbauer splittings were mostly 1.6 to 3 times too large."}, "notes": ["The gradients are for atoms at rest. Vzz is the tensor's principal value of largest size. A coupling is the size of eQVzz/h, for the isotope's tabulated quadrupole moment Q (Stone, IAEA, INDC(NDS)-0833, 2021). A site's number counts its element's sites in the structure's order.", "Spin–orbit coupling is left out, which can move the gradients at and beside U. In our tests it moved some heavy elements' by next to nothing, and Bi's in Bi₂Se₃ by over half.", "The gradients are those of the magnetic state, whose order, uneven filling of the orbitals or slight distortion can give a site a gradient or an asymmetry that the structure's symmetry forbids. Where it makes a site's atoms differ, the largest is given. An NQR line leaves out the hyperfine field of that order, which would split it.", "The remaining notes are on the crystal's structure and ground state.", "r²SCAN+rVV10 can give a metal moments that are too large, or that the real one lacks, and can choose the wrong order."], "values": {"sites": {"Rb1": {"Vzz_1e21_V_per_m2": -8.23, "asymmetry": 0.12, "isotope": "87Rb", "quadrupole_coupling_size_MHz": 26.6, "highest_NQR_line_MHz": 13.3}, "Rb2": {"Vzz_1e21_V_per_m2": -6.61, "asymmetry": 0.24, "isotope": "87Rb", "quadrupole_coupling_size_MHz": 21.3, "highest_NQR_line_MHz": 10.8}, "Na": {"Vzz_1e21_V_per_m2": 0.41, "asymmetry": 0.57, "Vzz_axis": "at 67° to its shortest bond (to S)", "isotope": "23Na", "quadrupole_coupling_size_MHz": 1.02, "highest_NQR_line_MHz": 0.537}, "U": {"Vzz_1e21_V_per_m2": null}, "S1": {"Vzz_1e21_V_per_m2": 1.91, "asymmetry": 0.69, "isotope": "33S", "quadrupole_coupling_size_MHz": 3.21, "highest_NQR_line_MHz": 1.73}, "S2": {"Vzz_1e21_V_per_m2": 1.99, "asymmetry": 0.34, "isotope": "33S", "quadrupole_coupling_size_MHz": 3.34, "highest_NQR_line_MHz": 1.7}}}, "structure": {"cell": {"a": 7.162, "b": 12.369, "c": 7.803, "beta": 107.19}, "sites": [["Rb", "2a", 0, 0, 0], ["Rb", "4g", 0, 0.3188, 0], ["Na", "4h", 0, 0.1652, 0.5], ["U", "2d", 0, 0.5, 0.5], ["S", "4i", 0.276, 0, 0.7025], ["S", "8j", 0.2128, 0.352, 0.6921]], "relaxed_in": "r²SCAN+rVV10", "starting_structure": "a calculated one from the Alexandria database"}, "ground_state": {"method": "r²SCAN+rVV10", "program": "dft", "energy_above_hull_meV_per_atom": 88, "magnetic_order": "ferromagnetic"}, "notes_on_the_results": {"notes": ["In 10²¹ V/m², Vzz comes out as +0.82 (asymmetry 0.79) at U. That isn't given as a value, since the f shell may be partly filled, and this calculation can't be relied on for which of its orbitals are filled.", "At Rb1, Rb2, S1 and S2, a coarser mesh of k-points may change the gradient by up to a quarter, or by 0.04 × 10²¹ V/m² where it is small.", "The remaining notes are on the crystal's structure and ground state.", "The ground state's Fermi level lies about 0.2 eV below a gap of about 1.1 eV, with 1 hole between them for every 12 atoms."]}, "run_times": {"this_property": ["r²SCAN+rVV10 single point with electric field gradients, 2 runs (12 atoms, spin-polarised): 86 s (256 k-points) and 2.0 min (588 k-points) on 16 vCPUs (Intel Xeon)."]}}